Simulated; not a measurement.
{"formula": "CaIr4Ga6", "space_group": "I-42m", "property": "relaxed structure and formation energy", "method": {"name": "r²SCAN", "program": "our DFT code", "known_error": "On alloys and other crystals with few anions or none in our tests, it missed measured formation enthalpies by 0.05 eV per atom and volumes by 1.5% on average. Its competing phases and elements may have used any of our builds. Put on one zero, their energies agreed within 0.13 meV per atom in nine of ten, but about one magnetic run in fifty ended in another state."}, "notes": ["A learned potential took the relaxation's first steps, and DFT finished it. No distortion of lower symmetry was looked for, except any that an order of spins or orbitals brings, so the crystal may be unstable against one.", "The values with spin–orbit coupling rest on a further run, with no atom moved. All the others leave it out. In our tests on six compounds, our DFT code and VASP differed by 0.01 eV per atom on average in the coupling's effect on the formation energy.", "The hull is built from a list of measured and predicted phases of these elements, in the same method. Most of those were relaxed by a learned potential and then loosely by DFT, which in a few left the potential's cell as it was.", "In our tests the cohesive energies of 22 transition metals missed by 0.4 eV per atom on average, and a compound carries its elements' errors in proportion.", "The states at the Fermi level are averaged over about 0.1 eV.", "A label such as Ga1 counts that element's sites, in the structure's order.", "The formation energy is relative to fcc Ca, fcc Ir and α-Ga.", "Our list of phases has no other structure of this formula, so none was compared."], "structure": {"cell": {"a": 6.541, "c": 9.274}, "sites": [["Ca", "2a", 0, 0, 0], ["Ir", "8i", 0.1765, 0.1765, 0.4165], ["Ga", "4c", 0, 0.5, 0], ["Ga", "8i", 0.178, 0.178, 0.7034]], "relaxed_in": "r²SCAN", "before_relaxation": {"source": "a calculated one from the Alexandria database", "space_group": "I-42m", "cell": {"a": 6.607, "c": 9.371}, "sites": [["Ca", "2a", 0, 0, 0], ["Ir", "8i", 0.1768, 0.1768, 0.417], ["Ga", "4c", 0, 0.5, 0], ["Ga", "8i", 0.1781, 0.1781, 0.7035]]}}, "values": {"formation_energy_eV_per_atom": -0.484, "energy_above_hull_meV_per_atom": 100, "cohesive_energy_eV_per_atom": 4.81, "band_gap_eV": 0.0, "states_at_fermi_level_per_eV_per_atom": 0.53, "unenhanced_sommerfeld_coefficient_mJ_per_K2_per_mol_of_atoms": 1.25, "density_g_per_cm3": 10.27, "volume_Å3_per_atom": 18.04, "magnetic_order": "none", "formation_energy_with_spin_orbit_eV_per_atom": -0.473, "band_gap_with_spin_orbit_eV": 0.0, "states_at_fermi_level_with_spin_orbit_per_eV_per_atom": 0.57, "dimensions_of_bonding": 3, "is_polar": false, "nearest_neighbours_Å": {"Ir–Ga": 2.39, "Ca–Ir": 3.09}, "neighbours": {"Ca": "4 Ir at 3.09 Å and 12 Ga (4 at 3.21, 4 at 3.27 and 4 at 3.53 Å)", "Ir": "6 Ga at 2.39 to 2.66 Å, 2 Ir at 2.78 Å and 1 Ca at 3.09 Å", "Ga1": "4 Ir at 2.53 Å, 4 Ga at 3.06 Å and 2 Ca at 3.27 Å", "Ga2": "4 Ir (1 at 2.39, 2 at 2.57 and 1 at 2.66 Å), 3 Ga (2 at 3.06 and 1 at 3.29 Å) and 2 Ca at 3.21 and 3.53 Å [4 more Ga at 3.51 Å]"}, "lowest_mixture_of_other_formulas": [{"formula": "Ir3Ga5", "space_group": "P-4n2", "share_of_atoms": 0.545, "formation_energy_eV_per_atom": -0.517, "structure_is_from": "the Materials Project"}, {"formula": "Ca2Ir3Ga5", "space_group": "Ibam", "share_of_atoms": 0.227, "formation_energy_eV_per_atom": -0.667, "structure_is_by_analogy": true}, {"formula": "CaIr2Ga2", "space_group": "P4/nmm", "share_of_atoms": 0.227, "formation_energy_eV_per_atom": -0.661, "structure_is_from": "OQMD"}], "energy_above_that_mixture_meV_per_atom": 100}, "notes_on_the_results": {"notes": ["No lower state came from starting with parallel or opposed spins."]}, "run_times": {"relaxation_and_ground_state": ["The learned potential PET-MAD, first guess at the structure, which DFT may not use (11 atoms): 16 s on 4 vCPUs (AMD EPYC).", "Our DFT code, r²SCAN single point, 7 runs (11 atoms): from 11 s (75 k-points, spin-polarised) to 28 s (200 k-points, spin-polarised, light settings) on 4 vCPUs, summing to 2.3 min.", "Our DFT code, r²SCAN single point, 4 runs (spin-polarised, light settings): from 8 s to 31 s (both of those: 22 atoms, 100 k-points) on 16 vCPUs, summing to 58 s.", "Our DFT code, r²SCAN relaxation (11 atoms, 200 k-points, 7 steps): 22 s on 16 vCPUs (Intel Xeon).", "Our DFT code, r²SCAN single point with band energies (11 atoms, 6×6×6 k-mesh, bands at 106 k-points): 9 s on 16 vCPUs (AMD EPYC).", "Our DFT code, r²SCAN single point with density of states (11 atoms, 5×5×5 k-mesh, 10×10×10 k-mesh for the density of states): 31 s on 4 vCPUs (Intel Xeon).", "Our DFT code, r²SCAN+SOC single point with density of states (11 atoms, 5×5×5 k-mesh, 10×10×10 k-mesh for the density of states): 25 s on 16 vCPUs (AMD EPYC).", "Together these used 43 vCPU-minutes."]}}